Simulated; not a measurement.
{"series": "Core levels after a step on several surfaces: HfCp₂Cl₂ binds at X–H and loses Cl as HCl", "what_changes": "the surface", "about": "These values are gathered from the members' own records, and the series may have further members that aren't given here. A pair of members is compared in the methods that have both. The methods disagree on it if two put it in opposite orders, each by more than any stated margin, and it's otherwise too close to tell if one is within that margin. Signs are counted likewise. A percentage is null where the mean size is within the margin. Agreement between methods doesn't show that they're right.", "quantities": [{"quantity": "Hf 4f7/2 binding energy from the clean face's vacuum level, in eV", "methods_and_checks": ["Plane-wave PAW DFT in VASP 6.6.1, as the difference of total energies with and without a core hole, corrected on a surface for the hole's periodic images. Each functional takes the same structure, which r²SCAN+rVV10 in our DFT code relaxed, mostly from a learned potential's proposal. Each element's binding energies are tied to one measured line, so the functionals' agreement on their size shows little, and it's their changes between members that test them. The runs have a frozen core, and on our test molecules r²SCAN's 2p shifts of Al, Si, P and S were on average 6 to 7% larger than all-electron PySCF's, by up to 0.6 eV, and some metals' were off by as large a share or more. A small shift whose initial- and final-state parts nearly cancel can be off by a larger one. A member with unlike atoms of an element gives the sort that its note names. Unless the quantity names an element, that atom can be of another element from one member to the next, as the one that binds comes first. Outside metals each face has its own zero, its vacuum level, so a change of binding energy between faces includes that of their potentials, and spectra wouldn't show it as it stands. Members can differ in their site and coverage, and their own records have the known errors."], "members": [{"member": "hydroxylated monoclinic HfO₂(-111), with 2.3 terminal OH and 2.3 bridging OH per nm²", "note": "4f7/2 of Hf in C10H10ClHf, bonded to 10 C and Cl, and to O of the surface; its own record has a doubt; its sort is unchecked against measurements", "r²SCAN": 21.43, "HSE06": 21.33, "PBEsol": 21.13}, {"member": "α-cristobalite SiO₂(101) with 4.9 single silanols per nm²", "note": "4f7/2 of Hf in C10H10ClHf, bonded to Cl and 10 C, and to O of the surface; its sort is unchecked against measurements", "r²SCAN": 22.35, "HSE06": 22.23, "PBEsol": 22.05}], "agreement": {"margin": 0.1, "all methods": {"on_each_member's_sign": {"agree": 2, "disagree": 0}, "on_each_pair's_order": {"agree": 1, "disagree": 0}}, "HSE06 against r²SCAN": {"on_each_member's_sign": {"agree": 2, "disagree": 0}, "on_each_pair's_order": {"agree": 1, "disagree": 0}, "mean_difference": -0.11, "mean_absolute_difference_as_percent_of_the_mean_size": 0.5, "mean_absolute_difference_in_changes_between_members_as_percent_of_their_mean_size": 2.2}, "PBEsol against r²SCAN": {"on_each_member's_sign": {"agree": 2, "disagree": 0}, "on_each_pair's_order": {"agree": 1, "disagree": 0}, "mean_difference": -0.3, "mean_absolute_difference_as_percent_of_the_mean_size": 1.4, "mean_absolute_difference_in_changes_between_members_as_percent_of_their_mean_size": 0.0}}}, {"quantity": "Cl 2p3/2 binding energy from the clean face's vacuum level, in eV", "methods_and_checks": ["Plane-wave PAW DFT in VASP 6.6.1, as the difference of total energies with and without a core hole, corrected on a surface for the hole's periodic images. Each functional takes the same structure, which r²SCAN+rVV10 in our DFT code relaxed, mostly from a learned potential's proposal. Each element's binding energies are tied to one measured line, so the functionals' agreement on their size shows little, and it's their changes between members that test them. The runs have a frozen core, and on our test molecules r²SCAN's 2p shifts of Al, Si, P and S were on average 6 to 7% larger than all-electron PySCF's, by up to 0.6 eV, and some metals' were off by as large a share or more. A small shift whose initial- and final-state parts nearly cancel can be off by a larger one. A member with unlike atoms of an element gives the sort that its note names. Unless the quantity names an element, that atom can be of another element from one member to the next, as the one that binds comes first. Outside metals each face has its own zero, its vacuum level, so a change of binding energy between faces includes that of their potentials, and spectra wouldn't show it as it stands. Members can differ in their site and coverage, and their own records have the known errors."], "members": [{"member": "hydroxylated monoclinic HfO₂(-111), with 2.3 terminal OH and 2.3 bridging OH per nm²", "note": "2p3/2 of Cl in C10H10ClHf, bonded to Hf, and to Hf of the surface; its own record has a doubt; its sort is unchecked against measurements", "r²SCAN": 204.12, "HSE06": 204.13, "PBEsol": 204.12}, {"member": "α-cristobalite SiO₂(101) with 4.9 single silanols per nm²", "note": "2p3/2 of Cl in C10H10ClHf, bonded to Hf; its sort is unchecked against measurements", "r²SCAN": 204.82, "HSE06": 204.81, "PBEsol": 204.87}], "agreement": {"margin": 0.1, "all methods": {"on_each_member's_sign": {"agree": 2, "disagree": 0}, "on_each_pair's_order": {"agree": 1, "disagree": 0}}, "HSE06 against r²SCAN": {"on_each_member's_sign": {"agree": 2, "disagree": 0}, "on_each_pair's_order": {"agree": 1, "disagree": 0}, "mean_difference": 0.0, "mean_absolute_difference_as_percent_of_the_mean_size": 0.0, "mean_absolute_difference_in_changes_between_members_as_percent_of_their_mean_size": 2.9}, "PBEsol against r²SCAN": {"on_each_member's_sign": {"agree": 2, "disagree": 0}, "on_each_pair's_order": {"agree": 1, "disagree": 0}, "mean_difference": 0.025, "mean_absolute_difference_as_percent_of_the_mean_size": 0.0, "mean_absolute_difference_in_changes_between_members_as_percent_of_their_mean_size": 7.1}}}, {"quantity": "C 1s binding energy from the clean face's vacuum level, in eV", "methods_and_checks": ["Plane-wave PAW DFT in VASP 6.6.1, as the difference of total energies with and without a core hole, corrected on a surface for the hole's periodic images. Each functional takes the same structure, which r²SCAN+rVV10 in our DFT code relaxed, mostly from a learned potential's proposal. Each element's binding energies are tied to one measured line, so the functionals' agreement on their size shows little, and it's their changes between members that test them. The runs have a frozen core, and on our test molecules r²SCAN's 2p shifts of Al, Si, P and S were on average 6 to 7% larger than all-electron PySCF's, by up to 0.6 eV, and some metals' were off by as large a share or more. A small shift whose initial- and final-state parts nearly cancel can be off by a larger one. A member with unlike atoms of an element gives the sort that its note names. Unless the quantity names an element, that atom can be of another element from one member to the next, as the one that binds comes first. Outside metals each face has its own zero, its vacuum level, so a change of binding energy between faces includes that of their potentials, and spectra wouldn't show it as it stands. Members can differ in their site and coverage, and their own records have the known errors."], "members": [{"member": "hydroxylated monoclinic HfO₂(-111), with 2.3 terminal OH and 2.3 bridging OH per nm²", "note": "1s of C in C10H10ClHf, bonded to H, 2 C and Hf; its own record has a doubt; its sort is unchecked against measurements", "r²SCAN": 289.94, "HSE06": 290.04, "PBEsol": 289.97}, {"member": "α-cristobalite SiO₂(101) with 4.9 single silanols per nm²", "note": "1s of C in C10H10ClHf, bonded to H, 2 C and Hf; its sort is unchecked against measurements", "r²SCAN": 290.57, "HSE06": 290.65, "PBEsol": 290.62}], "agreement": {"margin": 0.1, "all methods": {"on_each_member's_sign": {"agree": 2, "disagree": 0}, "on_each_pair's_order": {"agree": 1, "disagree": 0}}, "HSE06 against r²SCAN": {"on_each_member's_sign": {"agree": 2, "disagree": 0}, "on_each_pair's_order": {"agree": 1, "disagree": 0}, "mean_difference": 0.09, "mean_absolute_difference_as_percent_of_the_mean_size": 0.0, "mean_absolute_difference_in_changes_between_members_as_percent_of_their_mean_size": 3.2}, "PBEsol against r²SCAN": {"on_each_member's_sign": {"agree": 2, "disagree": 0}, "on_each_pair's_order": {"agree": 1, "disagree": 0}, "mean_difference": 0.04, "mean_absolute_difference_as_percent_of_the_mean_size": 0.0, "mean_absolute_difference_in_changes_between_members_as_percent_of_their_mean_size": 3.2}}}, {"quantity": "shift from the substrate's own line, of a surface atom that the species has changed, in eV", "methods_and_checks": ["Plane-wave PAW DFT in VASP 6.6.1, as the difference of total energies with and without a core hole, corrected on a surface for the hole's periodic images. Each functional takes the same structure, which r²SCAN+rVV10 in our DFT code relaxed, mostly from a learned potential's proposal. Each element's binding energies are tied to one measured line, so the functionals' agreement on their size shows little, and it's their changes between members that test them. The runs have a frozen core, and on our test molecules r²SCAN's 2p shifts of Al, Si, P and S were on average 6 to 7% larger than all-electron PySCF's, by up to 0.6 eV, and some metals' were off by as large a share or more. A small shift whose initial- and final-state parts nearly cancel can be off by a larger one. A member with unlike atoms of an element gives the sort that its note names. Unless the quantity names an element, that atom can be of another element from one member to the next, as the one that binds comes first. Outside metals each face has its own zero, its vacuum level, so a change of binding energy between faces includes that of their potentials, and spectra wouldn't show it as it stands. Members can differ in their site and coverage, and their own records have the known errors."], "members": [{"member": "hydroxylated monoclinic HfO₂(-111), with 2.3 terminal OH and 2.3 bridging OH per nm²", "note": "4f7/2 of surface Hf bonded to 6 O, and to Cl of the species; its own record has a doubt; its sort is unchecked against measurements", "r²SCAN": 0.25, "HSE06": 0.28, "PBEsol": 0.23}, {"member": "α-cristobalite SiO₂(101) with 4.9 single silanols per nm²", "note": "1s of surface O bonded to Si, and to Hf of the species; its sort is unchecked against measurements", "r²SCAN": -1.26, "HSE06": -1.3, "PBEsol": -1.16}], "agreement": {"margin": 0.1, "all methods": {"on_each_member's_sign": {"agree": 2, "disagree": 0}, "on_each_pair's_order": {"agree": 1, "disagree": 0}}, "HSE06 against r²SCAN": {"on_each_member's_sign": {"agree": 2, "disagree": 0}, "on_each_pair's_order": {"agree": 1, "disagree": 0}, "mean_difference": -0.005, "mean_absolute_difference_as_percent_of_the_mean_size": 4.6, "mean_absolute_difference_in_changes_between_members_as_percent_of_their_mean_size": 4.6}, "PBEsol against r²SCAN": {"on_each_member's_sign": {"agree": 2, "disagree": 0}, "on_each_pair's_order": {"agree": 1, "disagree": 0}, "mean_difference": 0.04, "mean_absolute_difference_as_percent_of_the_mean_size": 7.9, "mean_absolute_difference_in_changes_between_members_as_percent_of_their_mean_size": 7.9}}}]}